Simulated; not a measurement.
{"formula": "SrCu4TiO(PO4)4", "space_group": "P42_12", "property": "band gap and magnetic moments under pressure", "method": {"name": "r²SCAN, from cells of slightly less and more volume with the shape and atoms relaxed, at 0 K", "program": "dft", "known_error": "In our tests of r²SCAN on nine mostly stiff crystals without moments, the gap's dE/d ln V was on average 1.0 eV from the measured one and its dE/dP 7 meV per GPa, though a soft crystal's error per GPa can be many times that, and those tests say nothing of a magnet's slopes."}, "notes": ["The remaining notes are on the crystal's structure and ground state.", "r²SCAN can choose the wrong magnetic order, or give one to a crystal that really has none."], "caution": "Some of these results are doubtful; see the notes after them.", "structure": {"cell": {"a": 9.519, "c": 7.025}, "sites": [["Sr", "2a", 0, 0, 0], ["Cu", "8g", 0.0196, 0.2675, 0.3993], ["Ti", "2c", 0, 0.5, 0.9863], ["P", "8g", 0.1837, 0.7266, 0.744], ["O", "2c", 0, 0.5, 0.2285], ["O", "8g", 0.0956, 0.673, 0.9109], ["O", "8g", 0.1146, 0.8455, 0.2644], ["O", "8g", 0.1312, 0.6573, 0.5543], ["O", "8g", 0.1612, 0.1865, 0.2339]], "relaxed_in": "r²SCAN", "starting_structure": "a measured one from the Crystallography Open Database"}, "values": {"gap_slope_with_pressure_meV_per_GPa": 5.0, "gap_slope_with_log_volume_eV": -0.42, "least_direct_gap_slope_with_log_volume_eV": -0.98, "log_moment_slope_with_log_volume": -0.02, "hydrostatic_bulk_modulus_GPa": 83.4}, "ground_state": {"method": "r²SCAN", "program": "dft", "energy_above_hull_meV_per_atom": 0, "band_gap_eV": 1.84, "magnetic_order": "antiferromagnetic"}, "notes_on_the_results": {"notes": ["With 2% less and more volume (steps of 0.02 in ln V), and the shape and atoms relaxed, in the same magnetic order, the pressure changes by +1.75 and −1.58 GPa, which is a bulk modulus of 83.4 GPa. Each 1% of volume changes a by 0.31% and c by 0.38%.", "The r²SCAN gap changes by +5 meV when squeezed and by −11 meV when stretched, so dE/d ln V is −0.42 eV and dE/dP is 5.0 meV per GPa. The two sides differ, so that slope is rough.", "The least direct gap changes by +17 meV when squeezed and by −23 meV when stretched, so its dE/d ln V is −0.98 eV and its dE/dP is 11.8 meV per GPa.", "The integral of the spin density's size, which is 0.15 μB per atom, changes by +0.03% when squeezed and by −0.05% when stretched, so d ln m/d ln V is −0.02.", "A slope of under 1 eV in the volume is within the method's error, so even its sign is unsure.", "The remaining notes are on the crystal's structure and ground state.", "Without a U, the gap in r²SCAN of a compound with moments on an open d shell can be several times too narrow."]}, "run_times": {"this_property": ["r²SCAN relaxation in a fixed cell, 5 runs (54 atoms, 72 k-points, spin-polarised): from 2.4 min (2 steps) to 6.5 min (7 steps) on 16 vCPUs (AMD EPYC), summing to 20 min.", "r²SCAN single point with band energies, 3 runs (54 atoms, 72 k-points, spin-polarised): from 2.7 min (bands at 42 k-points) to 2.9 min (bands at 59 k-points) on 16 vCPUs (AMD EPYC), summing to 8.3 min.", "Together these used 7.7 vCPU-hours."]}}